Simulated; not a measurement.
{"formula": "GdAgGe", "space_group": "P-62m", "property": "sound speeds, the Debye temperature, and rough estimates of the thermal conductivity", "method": {"name": "Christoffel's equation for sound, starting from the crystal as relaxed in AM05", "program": "VASP 6.6.1", "run_in": "AM05", "by_quantity": ["Debye temperature, longitudinal speed of sound, transverse speed of sound: AM05, from the elastic constants"], "in_general": "The elastic constants, from strained cells in the ground state's own method, give the speeds and the Debye temperature. Cahill's model gives the conductivity of a glass, and Slack's formula a rough one for the crystal, with no scattering calculated and the anharmonicity guessed from Poisson's ratio. In our test on 51 measured crystals, with r²SCAN's elastic constants, Slack's was typically off by a factor of 2.6, either way. The ground state's own program gives the stresses. Our own scripts fit the elastic constants to them, and apply the published formulas."}, "structure": {"cell": {"a": 7.089, "c": 4.212}, "sites": [["Gd", "3f", 0.4175, 0, 0], ["Ag", "3g", 0.7517, 0, 0.5], ["Ge", "1a", 0, 0, 0], ["Ge", "2d", "1/3", "2/3", 0.5]], "relaxed_in": "AM05", "starting_structure": "a measured one from the Crystallography Open Database"}, "values": {"longitudinal_sound_speed_of_a_polycrystal_in_km/s": 4.17, "shear_sound_speed_of_a_polycrystal_in_km/s": 2.39, "Debye_mean_of_the_sound_speeds_in_km/s": 2.65, "highest_sound_speed_in_any_direction_in_km/s": 4.36, "lowest_sound_speed_in_any_direction_in_km/s": 2.11, "acoustic_impedance_of_a_polycrystal_in_MRayl": 38.3, "Debye_temperature_from_the_elastic_constants_in_K": 289, "least_lattice_thermal_conductivity_at_300_K_by_Cahill's_model_in_W/(m_K)": 0.63, "lattice_thermal_conductivity_at_300_K_by_Slack's_formula_in_W/(m_K)": null}, "notes_on_the_results": {"notes": ["Sound, from the elastic constants by VASP's AM05: in a polycrystal 4.17 km/s lengthwise and 2.39 in shear, from a bulk modulus of 89.6 GPa, a shear modulus of 52.6 GPa and a density of 9.18 g/cm³. Its acoustic impedance is 38.3 MRayl.", "The three waves' speeds in km/s are 3.99, 2.71 and 2.29 along a; 4.04, 2.71 and 2.71 along c. Over all directions they range from 2.11 to 4.36.", "Debye temperature: 289 K, from a mean speed of 2.65 km/s, which is over the single crystal's directions and weights the slowest waves most.", "Cahill's model gives 0.63 W/(m K) at 300 K for the conductivity that its lattice would have as a glass, which is roughly the least that it could have.", "In AM05 it is a metal, whose electrons carry and scatter heat, so Slack's estimate is left out."]}, "run_times": {"this_calculation": ["The learned potential PET-OMat, finite-difference Hessian to precondition DFT's relaxation, 5 runs (9 atoms): 9 to 10 s each on 4 vCPUs (Intel Xeon), summing to 48 s.", "VASP, AM05 relaxation in a fixed cell for the elastic constants, 5 runs (9 atoms, 896 k-points, spin-polarised): from 10 min (2 steps) to 1.8 h (3 steps) on 16 vCPUs, summing to 3.6 h.", "Together these used 58 vCPU-hours."]}}